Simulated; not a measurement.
{"formula": "V2Pt9In", "space_group": "P4/mmm", "property": "magnetic moments under pressure", "method": {"name": "r²SCAN, from cells of slightly less and more volume with the shape and atoms relaxed, at 0 K", "program": "dft", "known_error": "In our tests of r²SCAN on three strongly magnetic metals, the net moment's fall with pressure was within 12% of the measured one in two of them, but three times too small in YFe₂, and in 29 crystals whose d ln m/d ln V was 1 or more, another meta-GGA found no magnetic order in half, and typically differed by a factor of two in the rest."}, "notes": ["The values leave out spin–orbit coupling.", "The remaining notes are on the crystal's structure and ground state.", "r²SCAN can give a metal moments that are too large, or that the real one lacks, and can choose the wrong order."], "values": {"log_moment_slope_with_log_volume": 1.43, "hydrostatic_bulk_modulus_GPa": 240}, "structure": {"cell": {"a": 3.923, "c": 11.885}, "sites": [["V", "2g", 0, 0, 0.3331], ["Pt", "1c", 0.5, 0.5, 0], ["Pt", "2e", 0, 0.5, 0.5], ["Pt", "2h", 0.5, 0.5, 0.3383], ["Pt", "4i", 0, 0.5, 0.1779], ["In", "1a", 0, 0, 0]], "relaxed_in": "r²SCAN", "starting_structure": "a calculated one from the Alexandria database"}, "ground_state": {"method": "r²SCAN", "program": "dft", "energy_above_hull_meV_per_atom": 2, "magnetic_order": "antiferromagnetic"}, "notes_on_the_results": {"notes": ["With 2% less and more volume (steps of 0.02 in ln V), and the shape and atoms relaxed, in the same magnetic order, the pressure changes by +5.06 and −4.54 GPa, which is a bulk modulus of 240 GPa. Each 1% of volume changes a by 0.33% and c by 0.34%.", "The integral of the spin density's size, which is 0.30 μB per atom, changes by −2.78% when squeezed and by +2.93% when stretched, so d ln m/d ln V is 1.43."]}, "run_times": {"this_property": ["r²SCAN relaxation in a fixed cell, 5 runs (24 atoms, 324 k-points, spin-polarised): from 73 s (2 steps) to 1.8 min (3 steps) on 16 vCPUs (Intel Xeon), summing to 7.5 min."]}}